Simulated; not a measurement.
{"formula": "NbZnAl", "space_group": "Imma", "property": "relaxed structure and formation energy", "method": {"name": "r²SCAN", "program": "dft", "known_error": "On alloys and other crystals with few anions or none in our tests, it missed measured formation enthalpies by 0.05 eV per atom and volumes by 1.5% on average. Its competing phases and elements may have used any of our builds. Put on one zero, their energies agreed within 0.13 meV per atom in nine of ten, but about one magnetic run in fifty ended in another state."}, "notes": ["A learned potential took the relaxation's first steps, and DFT finished it. No distortion of lower symmetry was looked for, except any that an order of spins or orbitals brings, so the crystal may be unstable against one.", "The hull is built from a list of measured and predicted phases of these elements, in the same method. Most of those were relaxed by a learned potential and then loosely by DFT, which in a few left the potential's cell as it was.", "In our tests the cohesive energies of 22 transition metals missed by 0.4 eV per atom on average, and a compound carries its elements' errors in proportion.", "The states at the Fermi level are averaged over about 0.1 eV.", "The formation energy is relative to bcc Nb, hcp Zn and fcc Al."], "structure": {"cell": {"a": 4.983, "b": 5.131, "c": 7.115}, "sites": [["Nb", "4e", 0, 0.25, 0.6286], ["Zn", "4c", 0.25, 0.25, 0.25], ["Al", "4a", 0, 0, 0]], "relaxed_in": "r²SCAN", "before_relaxation": {"source": "a calculated one from the Alexandria database", "space_group": "Imma", "cell": {"a": 5.016, "b": 5.167, "c": 7.165}, "sites": [["Nb", "4e", 0, 0.25, 0.6293], ["Zn", "4c", 0.25, 0.25, 0.25], ["Al", "4a", 0, 0, 0]]}}, "values": {"formation_energy_eV_per_atom": -0.404, "energy_above_hull_meV_per_atom": 0, "cohesive_energy_eV_per_atom": 4.24, "band_gap_eV": 0.0, "states_at_fermi_level_per_eV_per_atom": 0.12, "unenhanced_sommerfeld_coefficient_mJ_per_K2_per_mol_of_atoms": 0.27, "density_g_per_cm3": 6.76, "volume_Å3_per_atom": 15.16, "magnetic_order": "none", "dimensions_of_bonding": 3, "is_polar": false, "nearest_neighbours_Å": {"Zn–Zn": 2.49, "Zn–Al": 2.52, "Nb–Al": 2.94}, "neighbours": {"Nb": "6 Al (2 at 2.94 and 4 at 2.95 Å), 6 Zn (2 at 2.97 and 4 at 2.98 Å) and 4 Nb (2 at 3.03 and 2 at 3.15 Å)", "Zn": "2 Zn at 2.49 Å, 4 Al at 2.52 Å and 6 Nb (2 at 2.97 and 4 at 2.98 Å) [icosahedron]", "Al": "4 Zn at 2.52 Å, 2 Al at 2.57 Å and 6 Nb (2 at 2.94 and 4 at 2.95 Å) [icosahedron]"}, "lowest_mixture_of_other_formulas": [{"formula": "Nb2Zn3Al", "space_group": "R-3m", "share_of_atoms": 0.667, "formation_energy_eV_per_atom": -0.321, "structure_is_from": "Alexandria"}, {"formula": "NbAl3", "space_group": "I4/mmm", "share_of_atoms": 0.267, "formation_energy_eV_per_atom": -0.481, "structure_is_from": "the Materials Project"}, {"formula": "Nb2Al", "space_group": "P4_2/mnm", "share_of_atoms": 0.067, "formation_energy_eV_per_atom": -0.349, "structure_is_from": "the Materials Project"}], "energy_above_that_mixture_meV_per_atom": -38}, "notes_on_the_results": {"notes": ["Another structure of this formula, one from the Materials Project in space group Amm2, lies 8 meV per atom above the crystal.", "The relaxed crystal is itself among the listed phases, one from Alexandria.", "No lower state came from starting with parallel spins.", "It has no gap, as the valence and conduction bands overlap, by at least 0.36 eV."]}, "run_times": {"relaxation_and_ground_state": ["The learned potential PET-MAD, first guess at the structure, which DFT may not use (6 atoms): 12 s on 4 vCPUs (AMD EPYC).", "r²SCAN single point, 5 runs (6 atoms): from 7 s (7×7×7 k-mesh, light settings) to 15 s (10×10×10 k-mesh) on 4 vCPUs, summing to 53 s.", "r²SCAN relaxation (6 atoms, 432 k-points, 5 steps): 13 s on 4 vCPUs (AMD EPYC).", "r²SCAN single point with band energies (6 atoms, 8×8×8 k-mesh, bands at 371 k-points): 7 s on 16 vCPUs (AMD EPYC).", "r²SCAN single point with band energies (6 atoms, 8×8×8 k-mesh, bands at 1,361 k-points): 14 s on 16 vCPUs (AMD EPYC).", "r²SCAN single point with band energies, 2 runs (6 atoms, 8×8×8 k-mesh): 8 s (bands at 27 k-points) and 8 s (bands at 22 k-points) on 4 vCPUs (AMD EPYC).", "Together these used 12 vCPU-minutes."]}}